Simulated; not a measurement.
{"formula": "SrS", "space_group": "Fm-3m", "property": "surface energy and band edges", "of": {"face": "(1 1 0)", "termination": "SrS, with SrS at 2.13 Å beneath it as cut"}, "method": {"name": "r²SCAN+rVV10 on a slab, with HSE06 for the band edges that are marked so", "program": "dft", "known_error": "In our tests on ten faces, ionisation energies were on average 0.4 eV off in HSE06 and 0.8 in r²SCAN, and up to 1.1 and 1.7 too low (MgO), and seven faces' affinities 0.3 and 0.4 eV off on average, and up to 0.9 and 1.2; the surface energy is untested."}, "notes": ["The band edges are the crystal's own, and leave out the face's states in the gap.", "The cut breaks 15.6 Sr–S (3.01 Å) bonds per nm², for the two new faces together.", "The slab is bare and stoichiometric. A learned potential (PET-OMat) chose its cut and starting positions, from which r²SCAN+rVV10 relaxed it, with its middle held. A reconstruction may have been missed.", "The remaining notes are on the crystal's structure and ground state.", "The gap in r²SCAN+rVV10 is typically 20 to 30% too narrow, by our tests."], "values": {"surface_energy_J_per_m2": 1.05, "ionisation_energy_eV": 4.88, "electron_affinity_eV": 2.03, "ionisation_energy_hse06_eV": 5.21, "electron_affinity_hse06_eV": 1.77, "gap_at_face_eV": 2.26, "filled_surface_states_above_valence_top_eV": 0.58, "tensile_surface_stress_averaged_over_directions_N_per_m": 0.6, "outer_atoms_move_out_from_slab_middle_A": {"Sr": -0.15, "S": -0.04}}, "structure": {"cell": {"a": 6.016}, "sites": [["Sr", "4a", 0, 0, 0], ["S", "4b", 0.5, 0.5, 0.5]], "relaxed_in": "r²SCAN+rVV10", "starting_structure": "a measured one from the Crystallography Open Database", "slab": {"atoms": 20, "thickness_A": 21.3, "surface_cell": {"a": 4.25, "b": 6.02, "gamma": 90.0}}}, "ground_state": {"method": "r²SCAN+rVV10", "program": "dft", "energy_above_hull_meV_per_atom": 0, "magnetic_order": "none"}, "notes_on_the_results": {"notes": ["Another cut of this face gives 0.86 J/m²."]}, "run_times": {"this_property": ["The learned potential PET-OMat, first guess at the structure, which DFT may not use (2 atoms): 9 s on 4 vCPUs (AMD EPYC).", "The learned potential PET-OMat, screening and relaxations of candidate slabs, 3 runs (at most 128 atoms): from 22 s (1 face) to 51 s (8 faces) on 16 vCPUs (AMD EPYC), summing to 2.0 min.", "r²SCAN+rVV10 relaxation in a fixed cell, 2 runs (16 k-points, cell with vacuum): 8 s (10 atoms, 3 steps) and 14 s (14 atoms, 2 steps) on 4 vCPUs (AMD EPYC).", "r²SCAN+rVV10 relaxation in a fixed cell, 8 runs (cell with vacuum): from 7 s (14 atoms, 12 k-points, 4 steps) to 44 s (64 atoms, 6 k-points, 4 steps) on 16 vCPUs (AMD EPYC), summing to 2.5 min.", "r²SCAN+rVV10 single point, 13 runs: from 4 s (2 atoms, 200 k-points) to 40 s (28 atoms, 4 k-points, cell with vacuum) on 4 vCPUs (AMD EPYC), summing to 2.9 min.", "r²SCAN+rVV10 single point, 7 runs (cell with vacuum): from 10 s (24 atoms, 16 k-points) to 45 s (64 atoms, 8 k-points) on 16 vCPUs (AMD EPYC), summing to 2.4 min.", "r²SCAN+rVV10 single point with band energies, 5 runs (cell with vacuum): from 10 s (14 atoms, 25 k-points, bands at 23 k-points) to 94 s (64 atoms, 8 k-points, bands at 14 k-points) on 16 vCPUs (AMD EPYC), summing to 3.1 min.", "r²SCAN+rVV10 single point with band energies, 2 runs (2 atoms, bands at 1 k-point): 5 s (6×6×6 k-mesh) and 5 s (5×5×5 k-mesh) on 4 vCPUs (AMD EPYC).", "HSE06 single point (2 atoms, 6×6×6 k-mesh): 4 s on 16 vCPUs (AMD EPYC).", "HSE06 single point, 5 runs (cell with vacuum): from 19 s (10 atoms, 9 k-points) to 18 min (48 atoms, 2 k-points) on 16 vCPUs (AMD EPYC), summing to 27 min.", "Together these used 10 vCPU-hours.", "These runs were for 5 cuts of its faces together."]}}